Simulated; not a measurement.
{"formula": "LaPr2N3", "space_group": "Immm", "property": "relaxed structure and formation energy", "method": {"name": "r²SCAN", "program": "our DFT code", "known_error": "On compounds of trivalent lanthanides with 4f in the core in our tests, it missed measured volumes by 1.5% and five formation enthalpies by 0.1 eV per atom on average. Its competing phases and elements may have used any of our builds. Put on one zero, their energies agreed within 0.13 meV per atom in nine of ten, but about one magnetic run in fifty ended in another state."}, "notes": ["A learned potential took the relaxation's first steps, and DFT finished it. No distortion of lower symmetry was looked for, except any that an order of spins or orbitals brings, so the crystal may be unstable against one.", "The hull is built from a list of measured and predicted phases of these elements, in the same method. Most of those were relaxed by a learned potential and then loosely by DFT, which in a few left the potential's cell as it was.", "A label such as N1 counts that element's sites, in the structure's order.", "Our list of phases has no other structure of this formula, so none was compared.", "Pr is calculated as trivalent, with its 4f electrons held in the core, so their moment and levels are left out. Its PAW file is pslibrary's, regenerated with an added f projector that was set by agreement with VASP.", "Holding 4f in the core leaves false steps in formation energy from one lanthanide to the next. The energy above the hull mostly cancels these steps. A frozen 4f shell overstates the lanthanides' contraction. In our r²SCAN tests against measured cells, insulators' volumes were typically 2% too large with Pr or Nd and 1 to 2% too small with Dy to Tm, against 0.5% too large with Y, La or Lu."], "caution": "Some of these results are doubtful; see the notes after them.", "structure": {"cell": {"a": 3.708, "b": 5.243, "c": 11.134}, "sites": [["La", "2a", 0, 0, 0], ["Pr", "4i", 0, 0, 0.3329], ["N", "2d", 0.5, 0, 0.5], ["N", "4j", 0.5, 0, 0.1683]], "relaxed_in": "r²SCAN", "before_relaxation": {"source": "a calculated one from the Alexandria database", "space_group": "Immm", "cell": {"a": 3.713, "b": 5.245, "c": 11.143}, "sites": [["La", "2a", 0, 0, 0], ["Pr", "4i", 0, 0, 0.3329], ["N", "2d", 0.5, 0, 0.5], ["N", "4j", 0.5, 0, 0.1682]]}}, "values": {"formation_energy_eV_per_atom": -1.507, "energy_above_hull_meV_per_atom": 4, "band_gap_eV": 0.21, "gap_is_direct": true, "least_direct_gap_eV": 0.21, "density_g_per_cm3": 7.1, "volume_Å3_per_atom": 18.04, "magnetic_order_without_4f_moments": "none", "dimensions_of_bonding": 3, "is_polar": false, "nearest_neighbours_Å": {"Pr–N": 2.61, "La–N": 2.62}, "neighbours": {"La": "6 N (2 at 2.62 and 4 at 2.64 Å), 10 Pr at 3.71 Å and 2 La at 3.71 Å [LaN₆ octahedron]", "Pr": "6 N (2 at 2.61, 2 at 2.62 and 2 at 2.63 Å), 7 Pr (4 at 3.70, 2 at 3.71 and 1 at 3.72 Å) and 5 La at 3.71 Å [PrN₆ octahedron]", "N1": "2 La at 2.62 Å and 4 Pr at 2.63 Å", "N2": "4 Pr (2 at 2.61 and 2 at 2.62 Å) and 2 La at 2.64 Å"}, "lowest_mixture_of_other_formulas": [{"formula": "LaPr4N5", "space_group": "I4", "share_of_atoms": 0.833, "formation_energy_eV_per_atom": -1.506, "structure_is_from": "Alexandria"}, {"formula": "LaN", "space_group": "I4mm", "share_of_atoms": 0.167, "formation_energy_eV_per_atom": -1.531, "structure_is_from": "our own calculations"}], "energy_above_that_mixture_meV_per_atom": 4}, "notes_on_the_results": {"notes": ["With a gap as narrow as this crystal's, r²SCAN can put the wrong valley lowest, as it does in Ge.", "Through its 6 N, La shares edges with 2 La and 10 Pr, and corners with 2 La (La–N–La 180°) and 4 Pr. Through its 6 N, Pr shares edges with 5 La and 7 Pr, and corners with 2 La and 4 Pr (Pr–N–Pr 179 to 180°).", "The formation energy is relative to double hcp La, double hcp Pr and N₂ molecules.", "The LaN in the mixture lies 12 meV per atom below a measured form, which is in space group Fm-3m (COD 1537959).", "The relaxed crystal is itself among the listed phases, one from Alexandria.", "No moments survive from a start with parallel spins.", "The band gap is direct, at the zone-boundary point k = (0.5, 0, 0.5). The conduction bands are as low at the zone-boundary point k = (0, 0, 1), to within 0.01 eV. Here k is in the reciprocal axes of the conventional cell.", "In r²SCAN, a gap as narrow as this crystal's is often half the real one, or less."]}, "run_times": {"relaxation_and_ground_state": ["The learned potential PET-OMat, first guess at the structure, which DFT may not use (6 atoms): 11 s on 4 vCPUs (Intel Xeon).", "Our DFT code, r²SCAN single point, 5 runs (6 atoms): from 3 s (120 k-points, spin-polarised, light settings) to 5 s (384 k-points) on 4 vCPUs (AMD EPYC), summing to 19 s.", "Our DFT code, r²SCAN relaxation (6 atoms, 200 k-points, 7 steps): 6 s on 4 vCPUs (AMD EPYC).", "Our DFT code, r²SCAN single point with band energies, 2 runs (6 atoms, 192 k-points): 4 s (bands at 27 k-points) and 6 s (bands at 194 k-points) on 4 vCPUs (AMD EPYC).", "Together these used 3.1 vCPU-minutes."]}}